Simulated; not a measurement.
{"formula": "MgHgZn2S4", "space_group": "I-42m", "property": "effective masses", "method": {"name": "r²SCAN without spin–orbit coupling or phonons, as the bare bands' conductivity masses, averaged over each edge's carriers at 300 K", "program": "The DFT code and BoltzTraP2 26.3.1", "known_error": "In our tests against HSE06 with spin–orbit coupling, r²SCAN's mean masses were 8% off for the electrons of 12 semiconductors and 13% off for the holes of nine, which were mostly too light."}, "notes": ["A carrier's mass is the harmonic mean over directions.", "The distance to the next band is the least at one k-point, among the states within 0.1 eV of the edge.", "Spin–orbit coupling on its heavy atoms can change the masses markedly.", "Spin–orbit coupling splits a degenerate valence top, and can make the holes' density-of-states mass lighter.", "The remaining notes are on the crystal's structure and ground state.", "The gap in r²SCAN is typically 20 to 30% too narrow, by our tests."], "structure": {"cell": {"a": 5.544, "c": 11.337}, "sites": [["Mg", "2a", 0, 0, 0], ["Hg", "2b", 0, 0, 0.5], ["Zn", "4d", 0, 0.5, 0.25], ["S", "8i", 0.2406, 0.2406, 0.1358]], "relaxed_in": "r²SCAN", "starting_structure": "a calculated one from the Alexandria database"}, "values": {"electron_mass_mₑ": 0.22, "electron_masses_by_direction_mₑ": {"in the ab plane": 0.22, "along c": 0.23}, "electron_density_of_states_mass_mₑ": 0.21, "effective_density_of_conduction_states_at_300_K_per_cm3": 2.5e+18, "conduction_bottom_at": "Γ", "distance_to_the_next_conduction_band_eV": 1.81, "hole_mass_mₑ": 0.9, "hole_masses_by_direction_mₑ": {"in the ab plane": 0.86, "along c": 1.0}, "hole_density_of_states_mass_mₑ": 2.0, "effective_density_of_valence_states_at_300_K_per_cm3": 7.2e+19, "valence_top_at": "Γ", "distance_to_the_next_valence_band_eV": 0.0}, "ground_state": {"method": "r²SCAN", "program": "dft", "energy_above_hull_meV_per_atom": 31, "magnetic_order": "none"}, "notes_on_the_results": {"notes": ["Two bands meet at the valence top."]}, "run_times": {"this_property": ["r²SCAN single point with band energies (8 atoms, 75 k-points, bands at 38 k-points): 9 s on 4 vCPUs (AMD EPYC).", "r²SCAN single point with band energies, 5 runs (8 atoms, 75 k-points): from 7 s (bands at 320 k-points) to 14 s (bands at 221 k-points) on 16 vCPUs (AMD EPYC), summing to 52 s.", "BoltzTraP2, band interpolation and Boltzmann transport (8 atoms, 4 bands, 654 irreducible k-points): 15 s on 4 vCPUs (Intel Xeon).", "Together these used 15 vCPU-minutes."]}}